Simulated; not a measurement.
{"material": "amorphous Si₀.₈B₀.₂O₁.₃₈N₀.₃₅ on InAs", "family": "amorphous insulators on silicon, germanium and other cubic channels", "design": {"channel": "InAs", "host": "Si", "guest": "B", "share": 0.2, "nitrogen": 0.2}, "what": "one cell of amorphous Si₀.₈B₀.₂O₁.₃₈N₀.₃₅", "formula": "B9N15O63Si36", "method": "Quenched from the melt with the learned potential PET-MAD, which also gave the vibrations, and relaxed with its cell in r²SCAN (our DFT code). The gap with vibrations is from one snapshot, so its difference from the gap at rest is noisy. A gap is at Γ. It passes over one filled level for every 20 anions, and up to as many empty ones that are spread over fewer than ten atoms. The optical permittivity is from r²SCAN in VASP.", "check_against_measurements": {"summary": "This method failed its check, against internal photoemission from one group on 12 channels and photoemission from seven groups on silicon. Between channels, a change in the insulator's conduction edge over the channel's valence edge was 0.68 eV off (root mean square), where 0.5 was allowed and predicting no change gives 0.70. A change of insulator was 0.69 eV off for electrons, against 0.64, and 0.87 for holes, against 0.92. Without silica, both were about twice as far off as predicting no change. Against internal photoemission, the conduction edges of insulators other than silica lay 0.5 eV too low on silicon, on average, and 0.5 eV too high on germanium. Barriers for holes were 0.7 eV too high on average, and Al₂O₃'s and HfO₂'s on silicon 0.9 to 2.3 eV too high. Nine of the alloy channels weren't compared, SiGe among them. The channel's gap, which the barrier for electrons subtracts, is unchecked, as are the density, the permittivity and the bonds.", "properties": {}}, "caveats": ["By our own rule, a cell is partly crystallised if its cations' strongest Bragg peak is over half a perfect crystal's. Glassy ones have 0.15 to 0.4 of it, and some lie between.", "The hybrid's gaps of these glasses can miss those of real films by about 2 eV either way. Silica's is 9.9 eV against a measured 8.9 (Afanas'ev and Stesmans, 2000)."], "quench_ps": 13.8, "partly_crystallised": false, "density_g_cm3": 2.289, "optical_permittivity_zz": 2.443, "gap_ev": {"r2scan": 5.122, "hse06": 6.074, "dielectric_dependent_pbe0": 8.287, "dielectric_dependent_pbe0_with_vibrations": 8.322}, "cations": {"B": {"anions_around": 2.889, "median_bond_angstrom": 1.383}, "Si": {"anions_around": 4.0, "median_bond_angstrom": 1.635}}, "largest_force_left_ev_angstrom": 0.032, "structure_from_learned_potential": {"lattice_angstrom": [[11.9, 0.0, 0.0], [0.0, 11.9, 0.0], [0.0, 0.0, 11.9]], "sites_fractional": [["B", 0.3186, 0.3654, 0.5634], ["Si", 0.657, 0.3341, 0.0383], ["O", 0.7731, 0.0704, 0.8596], ["B", 0.5033, 0.6473, 0.8603], ["N", 0.3504, 0.4414, 0.0746], ["O", 0.3826, 0.2405, 0.0719], ["O", 0.4376, 0.9833, 0.5597], ["Si", 0.9878, 0.7476, 0.7745], ["Si", 0.6648, 0.9912, 0.8617], ["O", 0.7612, 0.4429, 0.8676], ["Si", 0.4989, 0.6579, 0.475], ["O", 0.6116, 0.4462, 0.282], ["B", 0.2548, 0.5023, 0.0467], ["N", 0.1645, 0.5533, 0.0229], ["N", 0.317, 0.3284, 0.8691], ["N", 0.4147, 0.2941, 0.5293], ["Si", 0.7887, 0.6807, 0.6177], ["O", 0.0475, 0.6484, 0.8518], ["N", 0.4218, 0.3239, 0.2863], ["Si", 0.8057, 0.5192, 0.9771], ["O", 0.5438, 0.352, 0.9597], ["O", 0.9466, 0.1778, 0.6492], ["O", 0.7669, 0.4604, 0.4681], ["O", 0.2908, 0.3909, 0.6713], ["O", 0.3803, 0.7326, 0.1702], ["Si", 0.3389, 0.3295, 0.1684], ["O", 0.9814, 0.2969, 0.1451], ["O", 0.0156, 0.7215, 0.0676], ["B", 0.2622, 0.6949, 0.4493], ["O", 0.6048, 0.2749, 0.15], ["O", 0.1476, 0.006, 0.3625], ["B", 0.1098, 0.7828, 0.5694], ["Si", 0.945, 0.3072, 0.2753], ["O", 0.774, 0.1556, 0.4951], ["O", 0.9112, 0.6897, 0.6708], ["Si", 0.3219, 0.8151, 0.2636], ["O", 0.044, 0.0358, 0.7842], ["O", 0.9089, 0.3189, 0.499], ["Si", 0.0379, 0.1874, 0.0817], ["Si", 0.9044, 0.1832, 0.524], ["O", 0.1297, 0.2387, 0.7714], ["O", 0.6942, 0.8514, 0.8549], ["O", 0.6349, 0.3554, 0.6011], ["Si", 0.207, 0.2328, 0.8846], ["O", 0.5632, 0.155, 0.6334], ["Si", 0.8408, 0.1632, 0.9369], ["O", 0.2507, 0.9524, 0.7696], ["Si", 0.6719, 0.4793, 0.5649], ["O", 0.4081, 0.8664, 0.3587], ["O", 0.2663, 0.9222, 0.1979], ["N", 0.5806, 0.965, 0.7449], ["O", 0.7008, 0.781, 0.6535], ["O", 0.614, 0.001, 0.9875], ["Si", 0.7397, 0.1665, 0.3641], ["O", 0.0514, 0.2539, 0.344], ["B", 0.3586, 0.3518, 0.757], ["O", 0.7595, 0.8365, 0.0485], ["O", 0.9296, 0.1169, 0.0325], ["O", 0.7592, 0.8225, 0.3227], ["Si", 0.0819, 0.7819, 0.3416], ["B", 0.302, 0.0478, 0.8064], ["Si", 0.162, 0.206, 0.2819], ["O", 0.3933, 0.0905, 0.7519], ["Si", 0.126, 0.9517, 0.7129], ["O", 0.259, 0.1068, 0.894], ["Si", 0.7231, 0.6972, 0.3605], ["Si", 0.5654, 0.3187, 0.272], ["O", 0.9261, 0.2239, 0.8519], ["O", 0.585, 0.6886, 0.372], ["O", 0.7466, 0.2455, 0.9881], ["O", 0.5603, 0.6088, 0.1391], ["N", 0.722, 0.4595, 0.0807], ["O", 0.5557, 0.5465, 0.5287], ["O", 0.2118, 0.3139, 0.2105], ["N", 0.0532, 0.8651, 0.2231], ["O", 0.6011, 0.9389, 0.4239], ["N", 0.7288, 0.5594, 0.6694], ["O", 0.4367, 0.645, 0.9549], ["O", 0.937, 0.5262, 0.0048], ["O", 0.7511, 0.613, 0.2571], ["O", 0.1969, 0.7064, 0.5463], ["Si", 0.802, 0.7818, 0.9259], ["N", 0.2235, 0.7451, 0.3456], ["Si", 0.3453, 0.292, 0.4037], ["Si", 0.1419, 0.976, 0.2263], ["Si", 0.4093, 0.3408, 0.9794], ["O", 0.6189, 0.231, 0.3617], ["O", 0.9687, 0.0761, 0.4636], ["Si", 0.4908, 0.0464, 0.6683], ["Si", 0.4751, 0.6949, 0.0788], ["O", 0.4693, 0.3316, 0.7373], ["O", 0.6092, 0.925, 0.1981], ["O", 0.2594, 0.386, 0.4661], ["O", 0.3656, 0.6389, 0.4516], ["O", 0.7475, 0.0455, 0.3064], ["O", 0.1392, 0.0107, 0.5884], ["O", 0.0102, 0.6851, 0.2711], ["O", 0.9096, 0.4266, 0.3323], ["O", 0.1234, 0.2436, 0.9909], ["Si", 0.6351, 0.8921, 0.0703], ["Si", 0.6992, 0.5516, 0.8093], ["O", 0.4979, 0.7777, 0.5451], ["N", 0.0848, 0.8172, 0.6871], ["Si", 0.4824, 0.8925, 0.469], ["N", 0.0524, 0.8381, 0.4731], ["Si", 0.6102, 0.8235, 0.7433], ["O", 0.5387, 0.8056, 0.0353], ["Si", 0.0446, 0.6129, 0.9846], ["Si", 0.5227, 0.2833, 0.6208], ["Si", 0.0707, 0.9856, 0.4734], ["B", 0.8615, 0.4038, 0.4361], ["N", 0.914, 0.8251, 0.8624], ["N", 0.757, 0.6428, 0.9117], ["O", 0.5627, 0.5538, 0.8296], ["O", 0.266, 0.1846, 0.3696], ["O", 0.7846, 0.6782, 0.4811], ["B", 0.0206, 0.7552, 0.1754], ["N", 0.1174, 0.1103, 0.1783], ["Si", 0.6624, 0.5338, 0.1899], ["O", 0.5138, 0.742, 0.7923], ["Si", 0.0128, 0.1677, 0.7639], ["Si", 0.6794, 0.9311, 0.3136], ["O", 0.831, 0.2345, 0.291]]}, "structure_after_r2scan": {"lattice_angstrom": [[11.741, 0.255, -0.007], [0.255, 12.02, -0.183], [-0.007, -0.183, 11.967]], "sites_fractional": [["B", 0.3109, 0.3591, 0.5673], ["Si", 0.6588, 0.3373, 0.0381], ["O", 0.7718, 0.0629, 0.8639], ["B", 0.5052, 0.6497, 0.8581], ["N", 0.3513, 0.4409, 0.078], ["O", 0.3878, 0.2416, 0.0738], ["O", 0.4358, 0.9871, 0.5618], ["Si", 0.9908, 0.7469, 0.7704], ["Si", 0.6629, 0.9876, 0.8665], ["O", 0.7691, 0.4425, 0.865], ["Si", 0.4985, 0.6593, 0.4747], ["O", 0.6119, 0.4541, 0.2791], ["B", 0.2584, 0.5091, 0.0503], ["N", 0.1707, 0.5669, 0.0231], ["N", 0.3136, 0.3215, 0.8731], ["N", 0.4154, 0.2945, 0.5305], ["Si", 0.792, 0.6749, 0.6173], ["O", 0.0527, 0.6484, 0.8476], ["N", 0.4217, 0.3328, 0.2889], ["Si", 0.8113, 0.518, 0.9756], ["O", 0.5439, 0.3526, 0.9592], ["O", 0.946, 0.1855, 0.6505], ["O", 0.7561, 0.4558, 0.467], ["O", 0.2786, 0.3793, 0.6755], ["O", 0.3834, 0.7327, 0.1692], ["Si", 0.3397, 0.3327, 0.17], ["O", 0.9749, 0.2924, 0.1471], ["O", 0.0081, 0.7284, 0.0612], ["B", 0.2601, 0.6954, 0.4403], ["O", 0.6075, 0.2838, 0.1496], ["O", 0.1479, 0.0065, 0.3621], ["B", 0.1052, 0.7835, 0.5618], ["Si", 0.9432, 0.3008, 0.2778], ["O", 0.7701, 0.1637, 0.4989], ["O", 0.9169, 0.6851, 0.6675], ["Si", 0.3228, 0.8159, 0.2629], ["O", 0.0406, 0.0341, 0.7798], ["O", 0.9077, 0.3204, 0.4993], ["Si", 0.0381, 0.1846, 0.0819], ["Si", 0.9021, 0.1884, 0.5267], ["O", 0.128, 0.2326, 0.7757], ["O", 0.6915, 0.8477, 0.8577], ["O", 0.6316, 0.3579, 0.6088], ["Si", 0.2051, 0.229, 0.8889], ["O", 0.563, 0.1542, 0.6391], ["Si", 0.8408, 0.1562, 0.9374], ["O", 0.2526, 0.9507, 0.7662], ["Si", 0.6675, 0.478, 0.5696], ["O", 0.4055, 0.8668, 0.3606], ["O", 0.2678, 0.9218, 0.1969], ["N", 0.5781, 0.9641, 0.7486], ["O", 0.6996, 0.776, 0.6545], ["O", 0.6133, 0.0, 0.9929], ["Si", 0.7395, 0.1664, 0.3671], ["O", 0.056, 0.2547, 0.3442], ["B", 0.3505, 0.3455, 0.7608], ["O", 0.7629, 0.8348, 0.0492], ["O", 0.9341, 0.1115, 0.0301], ["O", 0.7615, 0.8178, 0.3282], ["Si", 0.0793, 0.788, 0.3349], ["B", 0.2998, 0.0457, 0.806], ["Si", 0.1682, 0.2078, 0.2783], ["O", 0.3868, 0.0935, 0.7514], ["Si", 0.1266, 0.9485, 0.7085], ["O", 0.2569, 0.1016, 0.8981], ["Si", 0.7281, 0.694, 0.3629], ["Si", 0.5671, 0.3286, 0.2718], ["O", 0.9203, 0.2186, 0.8535], ["O", 0.5891, 0.686, 0.3764], ["O", 0.7461, 0.2425, 0.9885], ["O", 0.5683, 0.6142, 0.1357], ["N", 0.7283, 0.4588, 0.078], ["O", 0.5518, 0.5498, 0.5338], ["O", 0.2114, 0.3144, 0.2087], ["N", 0.0509, 0.8714, 0.2187], ["O", 0.5991, 0.9352, 0.4275], ["N", 0.7348, 0.5569, 0.6686], ["O", 0.4396, 0.6493, 0.9534], ["O", 0.9446, 0.5285, 0.0006], ["O", 0.7579, 0.6105, 0.2573], ["O", 0.1909, 0.7027, 0.535], ["Si", 0.8048, 0.7791, 0.9253], ["N", 0.2231, 0.7484, 0.3394], ["Si", 0.3476, 0.2941, 0.404], ["Si", 0.1415, 0.9781, 0.2259], ["Si", 0.4091, 0.3379, 0.9812], ["O", 0.6206, 0.2404, 0.3597], ["O", 0.9684, 0.0813, 0.4642], ["Si", 0.49, 0.0488, 0.6707], ["Si", 0.4795, 0.6986, 0.0761], ["O", 0.4642, 0.3315, 0.7405], ["O", 0.6116, 0.9239, 0.202], ["O", 0.2518, 0.3816, 0.47], ["O", 0.3667, 0.6401, 0.4432], ["O", 0.7443, 0.0419, 0.3163], ["O", 0.1414, 0.0067, 0.5867], ["O", 0.0074, 0.6947, 0.2625], ["O", 0.9002, 0.4205, 0.3324], ["O", 0.1201, 0.2436, 0.9943], ["Si", 0.6358, 0.8921, 0.0731], ["Si", 0.7057, 0.5512, 0.808], ["O", 0.4925, 0.7797, 0.5454], ["N", 0.0831, 0.8173, 0.6812], ["Si", 0.4796, 0.8927, 0.471], ["N", 0.049, 0.8434, 0.4681], ["Si", 0.6079, 0.8221, 0.7454], ["O", 0.5396, 0.8082, 0.0371], ["Si", 0.0461, 0.6184, 0.98], ["Si", 0.5226, 0.2832, 0.6249], ["Si", 0.071, 0.9874, 0.4718], ["B", 0.8552, 0.4011, 0.4362], ["N", 0.9118, 0.8246, 0.858], ["N", 0.7618, 0.6416, 0.9109], ["O", 0.5672, 0.5554, 0.8254], ["O", 0.2759, 0.1855, 0.3626], ["O", 0.7913, 0.6715, 0.4814], ["B", 0.0168, 0.7637, 0.1687], ["N", 0.1219, 0.1107, 0.1772], ["Si", 0.6679, 0.5353, 0.1891], ["O", 0.5126, 0.7429, 0.7922], ["Si", 0.011, 0.166, 0.7641], ["Si", 0.6799, 0.9283, 0.3187], ["O", 0.836, 0.2229, 0.2952]]}, "run_times": ["r²SCAN and HSE06 on the channel's crystal in our DFT code (8 atoms): 52 s on 16 vCPUs (AMD EPYC).", "melt, quench and vibrations of the glass with PET-MAD, 6 runs (123 atoms): 1,423 to 1,888 s each on 4 vCPUs (AMD EPYC, Intel Xeon).", "r²SCAN relaxation of the glass in our DFT code, 6 runs (123 atoms): 105 to 310 s each on 16 vCPUs (AMD EPYC, Intel Xeon).", "levels of the glass in our DFT code, once with HSE06 and twice with dielectric-dependent PBE0, 6 runs (123 atoms): 286 to 684 s each on 16 vCPUs (AMD EPYC, Intel Xeon).", "melt and quench of the insulator on the channel with PET-MAD, 10 runs (279 atoms): 1,120 to 1,779 s each on 16 vCPUs (AMD EPYC).", "r²SCAN relaxation of the stack in our DFT code, 10 runs (279 atoms): 307 to 1,328 s each on 16 vCPUs (AMD EPYC, Intel Xeon)."]}